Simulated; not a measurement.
{"formula": "CoP2", "space_group": "P2_1/c", "property": "point defect", "of": {"defect": "N on P's site", "site": ["P", "4e", 0.1607, 0.1279, 0.8187]}, "method": {"name": "HSE06 supercell at one k-point, with the atoms held where r²SCAN left them after a search in PBEsol, and corrected for its size", "program": "VASP 6.6.1, with our DFT code for the band gap and the permittivities, our DFT code for the step to the valence-band top, and pydefect 0.10.1 for the correction", "known_error": "This sort of defect wasn't checked systematically, but donors' levels deeper than 0.1 eV were 0.3 eV from measured ones on average, and anion vacancies' 0.5 eV. Any check of this hybrid's levels against measurement, here or in the notes, used r²SCAN's step from the supercell's highest filled level to the valence-band top. None was repeated with the hybrid's own step, which is used here. That step is calculated in our DFT code, and is taken to be the same in VASP."}, "notes": ["This method has missed carriers that trap themselves on low-spin Co in its oxides, so it may miss one on Co here, and a level near a band edge may in truth be deeper.", "An electron that might trap itself beside it wasn't sought. Only the nearest neighbours are listed, so longer bonds may be left out.", "HSE06 may make the gap of a non-magnetic compound of Co far too wide, as it does pyrite's by over 1 eV, so levels may lie nearer one edge or both than is given."], "caution": "The crystal's structure or ground state is in some doubt; see the notes after the results.", "structure": {"cell": {"a": 5.519, "b": 5.523, "c": 5.586, "beta": 114.34}, "sites": [["Co", "4e", 0.2279, 0.0019, 0.2123], ["P", "4e", 0.1607, 0.1279, 0.8187], ["P", "4e", 0.3424, 0.6262, 0.1327]], "relaxed_in": "r²SCAN", "starting_structure": "a measured one from the Crystallography Open Database"}, "values": {"host_band_gap_eV": 0.77, "stable_charges": [1, 0], "transition_levels": [{"charges": "+1/0", "above_valence_band_eV": 0.24, "below_conduction_band_eV": 0.53}]}, "ground_state": {"method": "r²SCAN", "program": "our DFT code", "energy_above_hull_meV_per_atom": 0, "magnetic_order": "none"}, "notes_on_the_results": {"notes": ["Charges from +2 to −2 were calculated, in a supercell of 72 atoms whose images lie 10.2 Å apart. There, at one mean-value k-point, away from Γ, VASP relaxed 16 defect structures with PBEsol, and then, with r²SCAN, the best at each charge that the defect held. A relaxation stops, often at its first step in the second functional, once it is predicted to gain under 4 meV more in the first or 8 meV in the second, and that gain is counted. One that runs out of steps may have up to 50 meV left. The size correction (after Kumagai and Oba) uses a static permittivity of 27 to 34 by axis. Of two sites it is on the one that is lowest at a charge of 0, by 0.33 eV in PBEsol. Its other charges were started only there, and on another site its levels may differ.", "VASP then ran HSE06 on three of the defect's structures and on the perfect cell, with the atoms held. Those are the states that were stable in r²SCAN or might become so, and the hybrid hasn't tested any other charge. The valence-band top is the perfect cell's highest level, moved by HSE06's own step from its k-point to the true top, and the gap of 0.8 eV is HSE06's by our DFT code. The step from the perfect cell's highest filled level to the valence-band top is 0.25 eV, by two HSE06 runs in our DFT code on r²SCAN's structures: the perfect supercell at its one k-point, and the crystal's own cell on a k-mesh. Having only one k-point shifts that level, usually downwards through the exact exchange, and counting the step from it cancels that error.", "As the Fermi level rises through the gap, the defect's charge goes from +1 to 0. (+1/0) lies 0.24 eV above the valence-band top and 0.53 eV below the conduction-band bottom. No negative state was found to be stable in the gap.", "Counting from the valence-band top, the study from r²SCAN's energies, in the same gap, has (+1/0) at 0.31 eV. Not all of that study's levels are settled.", "At a charge of 0, it has 1 P at 1.79 Å and 3 Co at 2.03 to 2.22 Å, where P had 3 Co at 2.20 Å and 1 P at 2.22 Å. At a charge of +1, with one unpaired electron and 68% of the atoms' spin on two Co, it has 1 P at 1.77 Å and 3 Co at 2.02 to 2.24 Å, where P had 3 Co at 2.20 Å and 1 P at 2.22 Å.", "The remaining notes are on the crystal's structure and ground state.", "Learned potentials relaxed some other structures of this formula and put them higher, and DFT didn't calculate them, so one may still be lower.", "At its size, the gap in r²SCAN is typically 20 to 40% too narrow, by our tests, and can be under half the real one."]}, "run_times": {"this_property": ["Our DFT code, r²SCAN single point (12 atoms, 60 k-points): 7 s on 4 vCPUs (AMD EPYC).", "Our DFT code, HSE06 single point with band energies (12 atoms, 90 k-points, bands at 9 k-points): 2.9 min on 16 vCPUs (AMD EPYC).", "Our DFT code, r²SCAN single point with band energies (12 atoms, 144 k-points, bands at 4 k-points): 14 s on 4 vCPUs (AMD EPYC).", "Our DFT code, r²SCAN DFPT Γ-point phonons, permittivity and Born charges with their ground state (12 atoms, 252 k-points, further k-points of its own for the field's response): 74 s on 16 vCPUs (AMD EPYC).", "pydefect, finite-size charge corrections, 16 runs: 2 to 3 s each on 4 vCPUs, summing to 35 s.", "Our DFT code, HSE06 single point of the perfect supercell for the step to the valence-band top (72 atoms, 1 k-point): 46 s on 16 vCPUs (Intel Xeon).", "Our DFT code, HSE06 single point with band edges for the step to the valence-band top (12 atoms, 125 k-points): 39 s on 16 vCPUs (Intel Xeon).", "Its runs, timed or not, include those on the perfect crystal, and the semilocal search for the defect's structures."]}}